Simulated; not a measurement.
{"formula": "YZr2Pd9", "space_group": "P4/mmm", "property": "relaxed structure and formation energy", "method": {"name": "r²SCAN", "program": "dft", "known_error": "On alloys and other crystals with few anions or none in our tests, it missed measured formation enthalpies by 0.05 eV per atom and volumes by 1.5% on average. Its competing phases and elements may have used any of our builds. Put on one zero, their energies agreed within 0.13 meV per atom in nine of ten, but about one magnetic run in fifty ended in another state."}, "notes": ["A learned potential took the relaxation's first steps, and DFT finished it. No distortion of lower symmetry was looked for, except any that an order of spins or orbitals brings, so the crystal may be unstable against one.", "The hull is built from a list of measured and predicted phases of these elements, in the same method. Most of those were relaxed by a learned potential and then loosely by DFT, which in a few left the potential's cell as it was.", "In our tests the cohesive energies of 22 transition metals missed by 0.4 eV per atom on average, and a compound carries its elements' errors in proportion.", "The states at the Fermi level are averaged over about 0.1 eV.", "A label such as Pd1 counts that element's sites, in the structure's order.", "The formation energy is relative to hcp Y (ferromagnetic in r²SCAN, unlike the real metal; the moments lower that metal by about 40 meV per Y atom), ω-Zr (lower in r²SCAN than its usual form) and fcc Pd (ferromagnetic in r²SCAN, unlike the real metal; the moments lower that metal by about 10 meV per Pd atom).", "Our list of phases has no other structure of this formula, so none was compared."], "structure": {"cell": {"a": 4.023, "c": 12.113}, "sites": [["Y", "1a", 0, 0, 0], ["Zr", "2g", 0, 0, 0.3337], ["Pd", "1c", 0.5, 0.5, 0], ["Pd", "2e", 0, 0.5, 0.5], ["Pd", "2h", 0.5, 0.5, 0.3374], ["Pd", "4i", 0, 0.5, 0.1748]], "relaxed_in": "r²SCAN", "before_relaxation": {"source": "a calculated one from the Alexandria database", "space_group": "P4/mmm", "cell": {"a": 4.064, "c": 12.209}, "sites": [["Y", "1a", 0, 0, 0], ["Zr", "2g", 0, 0, 0.3334], ["Pd", "1c", 0.5, 0.5, 0], ["Pd", "2e", 0, 0.5, 0.5], ["Pd", "2h", 0.5, 0.5, 0.3372], ["Pd", "4i", 0, 0.5, 0.1745]]}}, "values": {"formation_energy_eV_per_atom": -0.874, "energy_above_hull_meV_per_atom": 0, "cohesive_energy_eV_per_atom": 5.24, "band_gap_eV": 0.0, "states_at_fermi_level_per_eV_per_atom": 0.11, "unenhanced_sommerfeld_coefficient_mJ_per_K2_per_mol_of_atoms": 0.26, "density_g_per_cm3": 10.41, "volume_Å3_per_atom": 16.34, "magnetic_order": "none", "dimensions_of_bonding": 3, "is_polar": false, "nearest_neighbours_Å": {"Zr–Pd": 2.78, "Pd–Pd": 2.82, "Y–Pd": 2.85}, "neighbours": {"Y": "12 Pd (4 at 2.85 and 8 at 2.92 Å) [cuboctahedron]", "Zr": "12 Pd (4 at 2.78 and 8 at 2.85 Å) [cuboctahedron]", "Pd1": "4 Y at 2.85 Å and 8 Pd at 2.92 Å [cuboctahedron]", "Pd2": "8 Pd (4 at 2.82 and 4 at 2.85 Å) and 4 Zr at 2.85 Å [cuboctahedron]", "Pd3": "8 Pd at 2.82 Å and 4 Zr at 2.85 Å [cuboctahedron]", "Pd4": "2 Zr at 2.78 Å, 8 Pd (2 at 2.82, 4 at 2.85 and 2 at 2.92 Å) and 2 Y at 2.92 Å [cuboctahedron]"}, "lowest_mixture_of_other_formulas": [{"formula": "YZrPd6", "space_group": "P4/mmm", "share_of_atoms": 0.667, "formation_energy_eV_per_atom": -0.882, "structure_is_from": "Alexandria"}, {"formula": "ZrPd3", "space_group": "P6_3/mmc", "share_of_atoms": 0.333, "formation_energy_eV_per_atom": -0.847, "structure_is_from": "the Materials Project"}], "energy_above_that_mixture_meV_per_atom": -3}, "notes_on_the_results": {"notes": ["The relaxed crystal is itself among the listed phases, one from Alexandria.", "No lower state came from starting with parallel spins."]}, "run_times": {"relaxation_and_ground_state": ["The learned potential PET-MAD, first guess at the structure, which DFT may not use (12 atoms): 14 s on 4 vCPUs (AMD EPYC).", "r²SCAN single point, 5 runs (12 atoms): from 9 s (50 k-points, spin-polarised) to 25 s (144 k-points, spin-polarised, light settings) on 4 vCPUs, summing to 75 s.", "r²SCAN relaxation (12 atoms, 243 k-points, 4 steps): 13 s on 4 vCPUs (Intel Xeon 6975P-C).", "r²SCAN relaxation (12 atoms, 432 k-points, 4 steps): 10 s on 16 vCPUs (AMD EPYC).", "r²SCAN single point with band energies (12 atoms, 256 k-points, bands at 115 k-points): 50 s on 4 vCPUs (Intel Xeon Platinum 8488C).", "Together these used 13 vCPU-minutes."]}}